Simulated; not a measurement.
{"formula": "Y5Ir2O12", "space_group": "C2/m", "property": "band gap", "method": {"name": "HSE06, without phonons or spin–orbit coupling", "program": "The DFT code (and the DFT code for the ground state's spin–orbit coupling)", "known_error": "In our one test on a magnet of a 4d or 5d metal HSE06's gap was about 2 eV wider than the measured one, and in 44 magnetic insulators of 3d metals it missed by 0.7 eV on average."}, "notes": ["Whether the gap is direct is judged in the zone of the magnetic cell, which is twice as large as the crystal's primitive cell and folds its bands.", "HSE06 with spin–orbit coupling isn't set up here for magnets.", "Spin–orbit coupling, which is left out, may change this gap.", "An atomic sphere holds only a third to three quarters of a 4d or 5d ion's spin.", "The remaining notes are on the crystal's structure and ground state.", "The ground state's two gaps alone don't show whether spin–orbit coupling has inverted the bands.", "The magnetic orders were compared without spin–orbit coupling, which is strong on Ir, and can change which is lowest.", "r²SCAN can choose the wrong magnetic order, or give one to a crystal that really has none."], "caution": "Some of these results are doubtful; see the notes after them.", "values": {"band_gap_eV": 0.96, "gap_type": "indirect, but nearly direct", "least_direct_gap_eV": 0.98, "band_gap_with_spin_orbit_eV": null, "sizes_of_the_largest_moments_within_atomic_spheres_μB": {"Ir": 0.82, "O": 0.14}}, "structure": {"cell": {"a": 12.3, "b": 5.954, "c": 7.185, "beta": 107.09}, "sites": [["Y", "2a", 0, 0, 0], ["Y", "4i", 0.3008, 0, 0.1389], ["Y", "4i", 0.3073, 0, 0.6694], ["Ir", "4h", 0, 0.2477, 0.5], ["O", "4i", 0.0001, 0, 0.32], ["O", "4i", 0.4999, 0, 0.6864], ["O", "8j", 0.152, 0.2492, 0.0735], ["O", "8j", 0.1656, 0.2655, 0.5844]], "relaxed_in": "r²SCAN", "starting_structure": "a calculated one from the Alexandria database"}, "ground_state": {"method": "r²SCAN", "program": "The DFT code, and the DFT code for spin–orbit coupling, in r²SCAN's locally collinear form", "energy_above_hull_meV_per_atom": 9, "band_gap_eV": 0.25, "band_gap_with_spin_orbit_eV": 0.29, "magnetic_order": "antiferromagnetic"}, "notes_on_the_results": {"notes": ["HSE06 was started in more than one way, since it can stay in whichever state of an open shell it begins with.", "The run that is given began from a filling of the orbitals that a search in PBEsol+U had found, with a U on the d or f orbitals in its semilocal first stage alone.", "It ends 0.7 meV per atom below the state that HSE06 reaches from r²SCAN's moments alone, on the same structure.", "That state wasn't tested for stability, and a still lower one, with another gap, may exist.", "Its orbitals have less symmetry than the structure, which wasn't relaxed in that state.", "A distortion would probably widen the gap, and an edge may lie at only some of the k-points that the structure makes equivalent.", "Another state of the electrons lies only 0.7 meV per atom above this one in HSE06, and has a gap of about 0.7 eV, so the result hangs on a very small difference in energy.", "HSE06 can hold up moments and open a false gap in a compound of a 4d or 5d metal that is really a metal, as many ruthenates and molybdates are.", "The remaining notes are on the crystal's structure and ground state.", "The two runs' gaps are 0.29 eV with the coupling and 0.26 eV without it. The gap with the coupling is given as it stands, so its difference from the ground state's own gap includes the change of PAW data.", "With spin–orbit coupling, Ir's spin density can point many ways within each atom, and r²SCAN has no unique form for that. The run with it takes the locally collinear form, which follows the spin's direction at each point. The gap and Ir's spin can depend strongly on that choice, and on the code. The projected form, which is the DFT code's default and takes only the spin along one axis, tends to give narrower gaps, and the multicollinear form wider ones. None is known to be the most accurate."]}, "run_times": {"this_property": ["HSE06 single point with band energies, 3 runs (38 atoms, 18 k-points, spin-polarised): from 14 min (bands at 4 k-points) to 29 min (bands at 7 k-points) on 32 vCPUs, summing to 63 min.", "PBEsol+U single point, 5 runs (38 atoms, 8 k-points, spin-polarised): 49 s to 8.8 min each on 4 vCPUs (AMD EPYC), summing to 13 min.", "PBEsol+U single point, 2 runs (38 atoms, 8 k-points, spin-polarised): 52 s to 2.5 min each on 16 vCPUs (AMD EPYC).", "PBEsol+U search for the lowest filling of the orbitals (38 atoms, 8 k-points, spin-polarised, light settings): 15 min on 4 vCPUs (AMD EPYC).", "Together these used 36 vCPU-hours."]}}